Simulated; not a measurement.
{"formula": "InBr3", "space_group": "R-3", "property": "point defect", "of": {"defect": "Zr on In's site"}, "method": {"name": "HSE06 supercell at one k-point, with the atoms held where r²SCAN+rVV10 left them after a search in PBEsol, and corrected for its size", "program": "VASP 6.6.1, with our DFT code for the band gap and the permittivities, and pydefect 0.10.1 for the correction"}, "notes": ["Charges from +1 to −3 were calculated, in a supercell of 48 atoms whose images lie 12.0 Å apart. There, at one mean-value k-point, away from Γ, VASP relaxed 16 defect structures with PBEsol, and then, with r²SCAN+rVV10, the best at each charge that the defect held. A relaxation stops, often at its first step in the second functional, once it is predicted to gain under 4 meV more in the first or 8 meV in the second, and that gain is counted. One that runs out of steps may have up to 50 meV left. The size correction (after Kumagai and Oba) uses a static permittivity of 4.3 to 8.5 by axis.", "VASP then ran HSE06 on five of the defect's structures and on the perfect cell, with the atoms held. Those are the states that were stable in r²SCAN or might become so, with any other spin that lay lowest in PBEsol but that neither of the two could hold, and the hybrid hasn't tested any other charge. The valence-band top is the perfect cell's highest level, moved by r²SCAN's step from its k-point to the true top, and the gap of 3.8 eV is HSE06's by our DFT code.", "Where Zr has a partly filled d or f shell, its levels are less sure, since its structures and spins come from semilocal functionals, and a hybrid too can misplace such a shell.", "Only the nearest neighbours are listed, so longer bonds may be left out.", "The remaining notes are on the crystal's structure and ground state.", "The gap of a halide in r²SCAN+rVV10 is typically 25 to 35% too narrow, by our tests."], "caution": "Some of these results are doubtful; see the notes after them.", "structure": {"cell": {"a": 6.721, "c": 18.9}, "sites": [["In", "6c", 0, 0, 0.1662], ["Br", "18f", 0.0011, 0.3467, 0.418]], "relaxed_in": "r²SCAN+rVV10", "starting_structure": "a calculated one from the Open Quantum Materials Database"}, "values": {"host_band_gap_eV": 3.81, "stable_charges": [1, 0, -1], "transition_levels": [{"charges": "+1/0", "above_valence_band_eV": 3.02, "below_conduction_band_eV": 0.78}, {"charges": "0/-1", "above_valence_band_eV": 3.49, "below_conduction_band_eV": 0.31}]}, "ground_state": {"method": "r²SCAN+rVV10", "program": "our DFT code", "energy_above_hull_meV_per_atom": 0, "magnetic_order": "none"}, "notes_on_the_results": {"notes": ["As the Fermi level rises through the gap, the defect's charge goes from +1 to 0, then −1. (+1/0) lies 3.02 eV above the valence-band top and 0.78 eV below the conduction-band bottom. (0/−1) lies 3.49 eV above the valence-band top and 0.31 eV below the conduction-band bottom.", "Counting from the valence-band top, the study from r²SCAN+rVV10's energies, in the same gap, has (+1/0) at 2.97 eV; (0/−1) at 3.50 eV.", "At a charge of +1, it has 6 Br at 2.65 Å, where In had 6 Br at 2.69 Å. At a charge of 0, with one unpaired electron and 76% of the atoms' spin on one Zr and one In, it has 6 Br at 2.60 to 2.75 Å, where In had 6 Br at 2.69 Å. At a charge of −1, it has 6 Br at 2.53 to 2.76 Å, where In had 6 Br at 2.69 Å.", "In r²SCAN another spin lay about as low at a charge of −1. The hybrid may not have been run with that spin, so such a charge may be more stable than it seems here.", "In the study in r²SCAN, the last electron at a charge of −1 is bound hardly more deeply, if at all, than one that traps itself in the perfect crystal, which gains 0.37 eV with its self-interaction avoided. So it may belong or pass to the host, and that charge may not be stable. HSE06 often makes so wide a gap too narrow, by a few tenths of an eV or, in the widest, by over 2 eV, so levels may lie further from one edge or both than is given, and one just inside the true gap may be missed."], "on_the_method": {"known_error": "Twenty donors' levels were 0.13 eV from measured ones on average, but the eight deeper than 0.1 eV were 0.3 off and the worst 1.2."}}, "run_times": {"this_property": ["Our DFT code, r²SCAN single point, 2 runs (8 atoms): 6 s (50 k-points) and 9 s (196 k-points) on 4 vCPUs (Intel Xeon).", "Our DFT code, r²SCAN single point with band energies, 4 runs (8 atoms): from 6 s (50 k-points, bands at 18 k-points) to 8 s (50 k-points, bands at 41 k-points) on 4 vCPUs (Intel Xeon), summing to 27 s.", "Our DFT code, HSE06 single point with band energies (8 atoms, 25 k-points, bands at 5 k-points): 52 s on 16 vCPUs (Intel Xeon).", "Our DFT code, r²SCAN DFPT Γ-point phonons, permittivity and Born charges with their ground state (8 atoms, 50 k-points, further k-points of its own for the field's response): 34 s on 16 vCPUs (Intel Xeon).", "pydefect, finite-size charge corrections, 23 runs: 1 to 3 s each on 4 vCPUs, summing to 50 s.", "Its runs, timed or not, include those on the perfect crystal, and the semilocal search for the defect's structures."]}}